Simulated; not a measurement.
{"formula": "Lu2HgS4", "space_group": "Fd-3m", "property": "effective masses", "method": {"name": "r²SCAN without spin–orbit coupling or phonons, as the bare bands' conductivity masses, averaged over each edge's carriers at 300 K", "program": "The DFT code and BoltzTraP2 26.3.1"}, "notes": ["The distance to the next band is the least at one k-point, among the states within 0.1 eV of the edge.", "Spin–orbit coupling on its heavy atoms can change the masses markedly.", "Spin–orbit coupling splits a degenerate valence top, and in our tests on nine cubic crystals made the holes' density-of-states mass 1.8 times lighter."], "caution": "Some of these results are doubtful; see the notes after them.", "values": {"electron_mass_mₑ": 0.14, "electron_density_of_states_mass_mₑ": 0.13, "effective_density_of_conduction_states_at_300_K_per_cm3": 1.2e+18, "conduction_bottom_at": "Γ", "distance_to_the_next_conduction_band_eV": 1.45, "hole_mass_mₑ": 0.87, "hole_density_of_states_mass_mₑ": 2.2, "effective_density_of_valence_states_at_300_K_per_cm3": 8.1e+19, "valence_top_at": "Γ", "distance_to_the_next_valence_band_eV": 0.0}, "structure": {"origin_choice": 2, "cell": {"a": 11.082}, "sites": [["Lu", "16c", 0, 0, 0], ["Hg", "8b", 0.375, 0.375, 0.375], ["S", "32e", 0.2412, 0.2412, 0.2412]], "relaxed_in": "r²SCAN", "starting_structure": "a calculated one, made by putting other elements into a structure from the Materials Project or the Crystallography Open Database and relaxing it with the learned potential PET-OMat"}, "ground_state": {"method": "r²SCAN", "program": "dft", "energy_above_hull_meV_per_atom": 0, "magnetic_order": "none"}, "notes_on_the_results": {"notes": ["Three bands meet at the valence top, to within 5 meV.", "The gap of these bands, 0.63 eV, is well under HSE06's with spin–orbit coupling, 1.17, so a light band's mass is probably too light.", "The remaining notes are on the crystal's structure and ground state.", "Learned potentials relaxed some other structures of this formula and put them higher, and DFT didn't calculate them, so one may still be lower.", "Without spin–orbit coupling, a narrow gap in r²SCAN of a compound of Sb, Te, Hg or Tl can be too wide as well as too narrow."], "on_the_method": {"known_error": "These bands' gap is far from HSE06's, which our tests don't cover, and a light band's mass can then be off by a factor of two or more."}}, "run_times": {"this_property": ["r²SCAN single point with band energies, 2 runs (14 atoms, 4×4×4 k-mesh): 15 s (bands at 16 k-points) and 23 s (bands at 42 k-points) on 4 vCPUs (Intel Xeon).", "r²SCAN single point with band energies, 4 runs (14 atoms, 4×4×4 k-mesh): from 9 s (bands at 64 k-points) to 23 s (bands at 320 k-points) on 16 vCPUs (Intel Xeon), summing to 68 s.", "BoltzTraP2, band interpolation and Boltzmann transport (14 atoms, 4 bands, 200 irreducible k-points): 6 s on 4 vCPUs (Intel Xeon).", "Together these used 21 vCPU-minutes."]}}